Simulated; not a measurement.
{"series": "Core levels after adsorption of CO on monoclinic ZrO₂(-111)", "what_changes": "how the surface is ended", "about": "These values are gathered from the members' own records, and the series may have further members that aren't given here. A pair of members is compared in the methods that have both. The methods disagree on it if two put it in opposite orders, each by more than any stated margin, and it's otherwise too close to tell if one is within that margin. Signs are counted likewise. A percentage is null where the mean size is within the margin. Agreement between methods doesn't show that they're right.", "quantities": [{"quantity": "C 1s binding energy from the clean face's vacuum level, in eV", "methods_and_checks": ["Plane-wave PAW DFT in VASP 6.6.1, as the difference of total energies with and without a core hole, corrected on a surface for the hole's periodic images. Each functional takes the same structure, which r²SCAN+rVV10 in our DFT code relaxed, mostly from a learned potential's proposal. Each element's binding energies are tied to one measured line, so the functionals' agreement on their size shows little, and it's their changes between members that test them. The runs have a frozen core, and on our test molecules r²SCAN's 2p shifts of Al, Si, P and S were on average 6 to 7% larger than all-electron PySCF's, by up to 0.6 eV, and some metals' were off by as large a share or more. A small shift whose initial- and final-state parts nearly cancel can be off by a larger one. A member with unlike atoms of an element gives the sort that its note names. Unless the quantity names an element, that atom can be of another element from one member to the next, as the one that binds comes first. Outside metals each face has its own zero, its vacuum level, so a change of binding energy between faces includes that of their potentials, and spectra wouldn't show it as it stands. Members can differ in their site and coverage, and their own records have the known errors."], "members": [{"member": "bare monoclinic ZrO₂(-111)", "note": "1s of C in CO, bonded to O, and to Zr of the surface; its own record has a doubt; its sort is unchecked against measurements. Its energy was slow to settle, probably as electrons drifted into a level that the hole pulls down, so every functional's value may include some or all of that transfer. Its values, but for PBEsol's, are from a second start, which stops sooner, with less transfer of electrons, and where a transfer is real the first may be the better.", "r²SCAN": 293.74, "HSE06": 294.51, "PBEsol": 293.56}, {"member": "hydroxylated monoclinic ZrO₂(-111), with 4.5 bridging OH per nm²", "note": "1s of C in CO, bonded to O, and to Zr of the surface; its own record has a doubt; its sort is unchecked against measurements. Its energy was slow to settle, probably as electrons drifted into a level that the hole pulls down, so every functional's value may include some or all of that transfer.", "r²SCAN": 293.19, "HSE06": 294.01, "PBEsol": 293.05}], "agreement": {"margin": 0.1, "all methods": {"on_each_member's_sign": {"agree": 2, "disagree": 0}, "on_each_pair's_order": {"agree": 1, "disagree": 0}}, "HSE06 against r²SCAN": {"on_each_member's_sign": {"agree": 2, "disagree": 0}, "on_each_pair's_order": {"agree": 1, "disagree": 0}, "mean_difference": 0.795, "mean_absolute_difference_as_percent_of_the_mean_size": 0.3, "mean_absolute_difference_in_changes_between_members_as_percent_of_their_mean_size": 9.1}, "PBEsol against r²SCAN": {"on_each_member's_sign": {"agree": 2, "disagree": 0}, "on_each_pair's_order": {"agree": 1, "disagree": 0}, "mean_difference": -0.16, "mean_absolute_difference_as_percent_of_the_mean_size": 0.1, "mean_absolute_difference_in_changes_between_members_as_percent_of_their_mean_size": 7.3}}}, {"quantity": "shift from free CO's C bonded to O, in eV", "methods_and_checks": ["Plane-wave PAW DFT in VASP 6.6.1, as the difference of total energies with and without a core hole, corrected on a surface for the hole's periodic images. Each functional takes the same structure, which r²SCAN+rVV10 in our DFT code relaxed, mostly from a learned potential's proposal. Each element's binding energies are tied to one measured line, so the functionals' agreement on their size shows little, and it's their changes between members that test them. The runs have a frozen core, and on our test molecules r²SCAN's 2p shifts of Al, Si, P and S were on average 6 to 7% larger than all-electron PySCF's, by up to 0.6 eV, and some metals' were off by as large a share or more. A small shift whose initial- and final-state parts nearly cancel can be off by a larger one. A member with unlike atoms of an element gives the sort that its note names. Unless the quantity names an element, that atom can be of another element from one member to the next, as the one that binds comes first. Outside metals each face has its own zero, its vacuum level, so a change of binding energy between faces includes that of their potentials, and spectra wouldn't show it as it stands. Members can differ in their site and coverage, and their own records have the known errors."], "members": [{"member": "bare monoclinic ZrO₂(-111)", "note": "1s of C in CO, bonded to O, and to Zr of the surface; counted from free CO's C bonded to O; its own record has a doubt; its sort is unchecked against measurements. Its energy was slow to settle, probably as electrons drifted into a level that the hole pulls down, so every functional's value may include some or all of that transfer. Its values, but for PBEsol's, are from a second start, which stops sooner, with less transfer of electrons, and where a transfer is real the first may be the better.", "r²SCAN": -2.6, "HSE06": -2.0, "PBEsol": -2.83}, {"member": "hydroxylated monoclinic ZrO₂(-111), with 4.5 bridging OH per nm²", "note": "1s of C in CO, bonded to O, and to Zr of the surface; counted from free CO's C bonded to O; its own record has a doubt; its sort is unchecked against measurements. Its energy was slow to settle, probably as electrons drifted into a level that the hole pulls down, so every functional's value may include some or all of that transfer.", "r²SCAN": -3.15, "HSE06": -2.5, "PBEsol": -3.34}], "agreement": {"margin": 0.1, "all methods": {"on_each_member's_sign": {"agree": 2, "disagree": 0}, "on_each_pair's_order": {"agree": 1, "disagree": 0}}, "HSE06 against r²SCAN": {"on_each_member's_sign": {"agree": 2, "disagree": 0}, "on_each_pair's_order": {"agree": 1, "disagree": 0}, "mean_difference": 0.625, "mean_absolute_difference_as_percent_of_the_mean_size": 21.7, "mean_absolute_difference_in_changes_between_members_as_percent_of_their_mean_size": 9.1}, "PBEsol against r²SCAN": {"on_each_member's_sign": {"agree": 2, "disagree": 0}, "on_each_pair's_order": {"agree": 1, "disagree": 0}, "mean_difference": -0.21, "mean_absolute_difference_as_percent_of_the_mean_size": 7.3, "mean_absolute_difference_in_changes_between_members_as_percent_of_their_mean_size": 7.3}}}, {"quantity": "O 1s binding energy from the clean face's vacuum level, in eV", "methods_and_checks": ["Plane-wave PAW DFT in VASP 6.6.1, as the difference of total energies with and without a core hole, corrected on a surface for the hole's periodic images. Each functional takes the same structure, which r²SCAN+rVV10 in our DFT code relaxed, mostly from a learned potential's proposal. Each element's binding energies are tied to one measured line, so the functionals' agreement on their size shows little, and it's their changes between members that test them. The runs have a frozen core, and on our test molecules r²SCAN's 2p shifts of Al, Si, P and S were on average 6 to 7% larger than all-electron PySCF's, by up to 0.6 eV, and some metals' were off by as large a share or more. A small shift whose initial- and final-state parts nearly cancel can be off by a larger one. A member with unlike atoms of an element gives the sort that its note names. Unless the quantity names an element, that atom can be of another element from one member to the next, as the one that binds comes first. Outside metals each face has its own zero, its vacuum level, so a change of binding energy between faces includes that of their potentials, and spectra wouldn't show it as it stands. Members can differ in their site and coverage, and their own records have the known errors."], "members": [{"member": "bare monoclinic ZrO₂(-111)", "note": "1s of O in CO, bonded to C; its own record has a doubt; its sort is unchecked against measurements. Its energy was slow to settle, probably as electrons drifted into a level that the hole pulls down, so every functional's value may include some or all of that transfer.", "r²SCAN": 540.62, "HSE06": 540.96, "PBEsol": 540.49}, {"member": "hydroxylated monoclinic ZrO₂(-111), with 4.5 bridging OH per nm²", "note": "1s of O in CO, bonded to C; its own record has a doubt; its sort is unchecked against measurements. Its energy was slow to settle, probably as electrons drifted into a level that the hole pulls down, so every functional's value may include some or all of that transfer.", "r²SCAN": 540.25, "HSE06": 540.6, "PBEsol": 540.1}], "agreement": {"margin": 0.1, "all methods": {"on_each_member's_sign": {"agree": 2, "disagree": 0}, "on_each_pair's_order": {"agree": 1, "disagree": 0}}, "HSE06 against r²SCAN": {"on_each_member's_sign": {"agree": 2, "disagree": 0}, "on_each_pair's_order": {"agree": 1, "disagree": 0}, "mean_difference": 0.345, "mean_absolute_difference_as_percent_of_the_mean_size": 0.1, "mean_absolute_difference_in_changes_between_members_as_percent_of_their_mean_size": 2.7}, "PBEsol against r²SCAN": {"on_each_member's_sign": {"agree": 2, "disagree": 0}, "on_each_pair's_order": {"agree": 1, "disagree": 0}, "mean_difference": -0.14, "mean_absolute_difference_as_percent_of_the_mean_size": 0.0, "mean_absolute_difference_in_changes_between_members_as_percent_of_their_mean_size": 5.4}}}, {"quantity": "shift from free CO's O bonded to C, in eV", "methods_and_checks": ["Plane-wave PAW DFT in VASP 6.6.1, as the difference of total energies with and without a core hole, corrected on a surface for the hole's periodic images. Each functional takes the same structure, which r²SCAN+rVV10 in our DFT code relaxed, mostly from a learned potential's proposal. Each element's binding energies are tied to one measured line, so the functionals' agreement on their size shows little, and it's their changes between members that test them. The runs have a frozen core, and on our test molecules r²SCAN's 2p shifts of Al, Si, P and S were on average 6 to 7% larger than all-electron PySCF's, by up to 0.6 eV, and some metals' were off by as large a share or more. A small shift whose initial- and final-state parts nearly cancel can be off by a larger one. A member with unlike atoms of an element gives the sort that its note names. Unless the quantity names an element, that atom can be of another element from one member to the next, as the one that binds comes first. Outside metals each face has its own zero, its vacuum level, so a change of binding energy between faces includes that of their potentials, and spectra wouldn't show it as it stands. Members can differ in their site and coverage, and their own records have the known errors."], "members": [{"member": "bare monoclinic ZrO₂(-111)", "note": "1s of O in CO, bonded to C; counted from free CO's O bonded to C; its own record has a doubt; its sort is unchecked against measurements. Its energy was slow to settle, probably as electrons drifted into a level that the hole pulls down, so every functional's value may include some or all of that transfer.", "r²SCAN": -2.03, "HSE06": -1.65, "PBEsol": -2.25}, {"member": "hydroxylated monoclinic ZrO₂(-111), with 4.5 bridging OH per nm²", "note": "1s of O in CO, bonded to C; counted from free CO's O bonded to C; its own record has a doubt; its sort is unchecked against measurements. Its energy was slow to settle, probably as electrons drifted into a level that the hole pulls down, so every functional's value may include some or all of that transfer.", "r²SCAN": -2.4, "HSE06": -2.01, "PBEsol": -2.64}], "agreement": {"margin": 0.1, "all methods": {"on_each_member's_sign": {"agree": 2, "disagree": 0}, "on_each_pair's_order": {"agree": 1, "disagree": 0}}, "HSE06 against r²SCAN": {"on_each_member's_sign": {"agree": 2, "disagree": 0}, "on_each_pair's_order": {"agree": 1, "disagree": 0}, "mean_difference": 0.385, "mean_absolute_difference_as_percent_of_the_mean_size": 17.4, "mean_absolute_difference_in_changes_between_members_as_percent_of_their_mean_size": 2.7}, "PBEsol against r²SCAN": {"on_each_member's_sign": {"agree": 2, "disagree": 0}, "on_each_pair's_order": {"agree": 1, "disagree": 0}, "mean_difference": -0.23, "mean_absolute_difference_as_percent_of_the_mean_size": 10.4, "mean_absolute_difference_in_changes_between_members_as_percent_of_their_mean_size": 5.4}}}, {"quantity": "shift from the substrate's own line, of a surface atom that the species has changed, in eV", "methods_and_checks": ["Plane-wave PAW DFT in VASP 6.6.1, as the difference of total energies with and without a core hole, corrected on a surface for the hole's periodic images. Each functional takes the same structure, which r²SCAN+rVV10 in our DFT code relaxed, mostly from a learned potential's proposal. Each element's binding energies are tied to one measured line, so the functionals' agreement on their size shows little, and it's their changes between members that test them. The runs have a frozen core, and on our test molecules r²SCAN's 2p shifts of Al, Si, P and S were on average 6 to 7% larger than all-electron PySCF's, by up to 0.6 eV, and some metals' were off by as large a share or more. A small shift whose initial- and final-state parts nearly cancel can be off by a larger one. A member with unlike atoms of an element gives the sort that its note names. Unless the quantity names an element, that atom can be of another element from one member to the next, as the one that binds comes first. Outside metals each face has its own zero, its vacuum level, so a change of binding energy between faces includes that of their potentials, and spectra wouldn't show it as it stands. Members can differ in their site and coverage, and their own records have the known errors."], "members": [{"member": "bare monoclinic ZrO₂(-111)", "note": "3d5/2 of surface Zr bonded to 6 O, and to C of the species; its sort is unchecked against measurements", "r²SCAN": 0.19, "HSE06": 0.21, "PBEsol": 0.17}, {"member": "hydroxylated monoclinic ZrO₂(-111), with 4.5 bridging OH per nm²", "note": "3d5/2 of surface Zr bonded to 6 O, and to C of the species; its sort is unchecked against measurements", "r²SCAN": -0.22, "HSE06": -0.23, "PBEsol": -0.2}], "agreement": {"margin": 0.1, "all methods": {"on_each_member's_sign": {"agree": 2, "disagree": 0}, "on_each_pair's_order": {"agree": 1, "disagree": 0}}, "HSE06 against r²SCAN": {"on_each_member's_sign": {"agree": 2, "disagree": 0}, "on_each_pair's_order": {"agree": 1, "disagree": 0}, "mean_difference": 0.005, "mean_absolute_difference_as_percent_of_the_mean_size": 7.3, "mean_absolute_difference_in_changes_between_members_as_percent_of_their_mean_size": 7.3}, "PBEsol against r²SCAN": {"on_each_member's_sign": {"agree": 2, "disagree": 0}, "on_each_pair's_order": {"agree": 1, "disagree": 0}, "mean_difference": 0.0, "mean_absolute_difference_as_percent_of_the_mean_size": 9.8, "mean_absolute_difference_in_changes_between_members_as_percent_of_their_mean_size": 9.8}}}]}